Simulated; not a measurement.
{"formula": "KGdW2O8", "space_group": "C2/c", "property": "lattice thermal conductivity", "of": {"temperature_K": 600}, "method": {"name": "the phonons' Boltzmann equation with three-phonon, four-phonon and isotope scattering but none by spins, and wave-like tunnelling between branches, on forces from r²SCAN", "program": "The DFT code, phono3py 4.13 and FourPhonon 1.3, with our own scripts for the force constants", "known_error": "In our tests near 300 K, some in PBEsol, crystals that were too anharmonic for this method or had imaginary modes came out at 0.3 to 4 times the measured value."}, "notes": ["The crystal is taken as perfectly ordered, and any mixing of its elements on one kind of site, as in a solid solution, would usually lower the conductivity, and greatly if their masses differ widely.", "The forces are those of the ferromagnetic state that was calculated, at 0 K. Heat that the spins carry is left out, and so is their scattering of phonons. That scattering would lower the lattice's part, above all where the spins are disordered. In our test at 300 K, MnF₂, MnO and MnTe, and NiO and Fe₂O₃ with a U, came out at 0.7 to 1.4 times their measured conductivities, but Cr₂O₃ at 3.4 times.", "An element's sites are numbered in the order in which the structure lists them.", "Wavevectors q are in the reciprocal axes of the conventional cell. After ≡ comes the shortest equivalent one.", "The values leave out spin–orbit coupling.", "The remaining notes are on the crystal's structure and ground state.", "A real form can lie above another if it is made at high pressure or temperature. DFT can also misrank two forms, as r²SCAN puts rutile above anatase, and hcp Co above bcc.", "In a wide-gap oxide of Ti, V, Nb, Ta, Mo or W, the gap in r²SCAN is typically 0 to 15% below the measured edge of absorption, by our tests.", "r²SCAN can choose the wrong magnetic order, or give one to a crystal that really has none."], "caution": "Some of these results are doubtful; see the notes after them.", "structure": {"cell": {"a": 8.372, "b": 10.141, "c": 7.587, "beta": 90.9}, "sites": [["K", "4e", 0, 0.1828, 0.25], ["Gd", "4e", 0, 0.7528, 0.25], ["W", "8f", 0.1929, 0.5004, 0.4828], ["O", "8f", -0.0043, 0.3801, 0.0195], ["O", "8f", 0.1764, 0.1238, 0.9266], ["O", "8f", 0.1728, 0.1299, 0.5662], ["O", "8f", 0.1825, 0.4351, 0.7522]], "relaxed_in": "r²SCAN", "starting_structure": "a calculated one from the Materials Project"}, "values": {"conductivity_W_per_m_K": null}, "ground_state": {"method": "r²SCAN", "program": "dft", "energy_above_hull_meV_per_atom": 6, "magnetic_order": "ferromagnetic", "kind_of_order_is_decided_in_this_method": false}, "notes_on_the_results": {"notes": ["The conductivity isn't settled, since at 600 K the calculated widths of its phonons are on average 11.6% of their frequencies, and we trust this perturbation theory only up to 8%. The fitted force constants give no imaginary phonon.", "The solution itself came to 1.31 W/(m K), as a mean over directions. That and the figures below may be far off, and count as no values. In our tests, crystals that were too anharmonic mostly came out at 0.4 to 0.9 times their measured conductivities, but CuI at 4 times. The force constants were fitted to the forces in 70 randomly displaced supercells, with Born charges found by perturbation theory with PBEsol+U, on the crystal as relaxed in that, with a U of 6.2 eV on W.", "By direction, the solution came to 1.48 W/(m K) along a, 0.91 along b and 1.55 along c.", "The heat capacity is 2.84 MJ/(m³ K). In displacements as large as classical thermal motion's, the cubic forces are 21% of the harmonic ones. The strongest bonds set that figure, which says little of a loosely held atom. Over all the modes, most of which carry little heat, the phonons' widths are on average 11.6% of their frequencies. Four-phonon collisions make 16% of the scattering of those that carry the heat.", "Half of the heat is carried by phonons below 63 cm⁻¹, and nine tenths below 693, in a spectrum that reaches 957. Half is carried by free paths of over 1.6 nm, in modes that hold 1.9% of the heat capacity. Half is carried by phonons that are faster than 2.4 km/s, and half by those that live longer than 0.82 ps. These medians follow whichever modes still carry the heat, so more scattering can raise them.", "By frequency, in steps of 100 cm⁻¹ from zero, the shares of the heat are 61, 10, 5, 6, 1, 1, 7, 3 and 5%, with 1% above 900. By branch, counted from the lowest at each wavevector, the first 6 carry 21, 25, 8, 3, 2 and 1%, and the other 66 together 40%.", "These are the 8 modes with the largest shares of the heat on this mesh of 250 wavevectors, each with its number of equivalent wavevectors, its frequency, speed and lifetime, and their joint share: branch 1 at q = (1/5, 0, 0), ×2, 19 cm⁻¹, 2.7 km/s, 14 ps, 3.6%; branch 2 at q = (1/5, 1/5, 0), ×4, 27 cm⁻¹, 2.6 km/s, 8.3 ps, 3.1%; branch 3 at q = (1/5, 0, 0), ×2, 42 cm⁻¹, 5.1 km/s, 3.5 ps, 3.1%; branch 2 at q = (1/5, 1/5, 1/5), ×4, 41 cm⁻¹, 2.9 km/s, 4.6 ps, 2.0%; branch 1 at q = (1/5, 1/5, 0), ×4, 25 cm⁻¹, 2.3 km/s, 5.7 ps, 1.7%; branch 2 at q = (1/5, 0, 1/5), ×2, 36 cm⁻¹, 3.1 km/s, 6.0 ps, 1.7%; branch 2 at q = (1/5, 1/5, −1/5), ×4, 40 cm⁻¹, 3.1 km/s, 3.3 ps, 1.7%; branch 1 at q = (1/5, 1/5, 1/5), ×4, 35 cm⁻¹, 2.5 km/s, 5.3 ps, 1.7%. The modes nearest Γ also stand for the longer waves that the mesh misses, so their shares, and those of the lowest frequencies, depend on the mesh. The four-phonon rates are sampled at random, so the lifetime and share of a mode that is scattered mostly that way can be far off.", "It would be 17% higher without four-phonon scattering, the same with one isotope of each element, and 4% lower by relaxation times, which treat every collision as resisting the flow. Tunnelling between modes gives 52% of it, or 0.68 W/(m K), which is left out of the shares of the heat above. Our own correction for the longest sound waves, which phono3py's mesh samples poorly, gives 5% of the conductivity. In grains of 100 nm, whose walls scatter every phonon, it is 1.27 W/(m K), or 97% as much. That includes 0.68 W/(m K) of tunnelling, which was calculated again with the walls' scattering added to the modes' widths. Of the heat in those grains, tunnelling aside, half is carried below 70 cm⁻¹ and nine tenths below 696, and the lowest three branches carry 51%. With tunnelling, the conductivity within such a grain is 1.42 W/(m K) along a, 0.88 along b and 1.50 along c. Tunnelling isn't calculated again for the mean values without four-phonon scattering and with one isotope of each element, but is held at 0.68 W/(m K).", "By the fitted force constants, the lowest optical mode at Γ is 47 cm⁻¹, with 55% of its kinetic energy on W and 31% on Gd; and the lowest mode of the waves that double the cell, at the zone-boundary point q = (1, 0, 0) ≡ (0, 1, 0), is 2 cm⁻¹, with 82% of its kinetic energy on O (40% on O3 and 38% on O2) and 18% on W. Under 40 cm⁻¹ the fit can be off by tens of cm⁻¹, and can hide a weak instability. A mode can be low because its atoms are heavy, so these shares needn't show which atom is held most loosely.", "At 600 K its phonons are strongly damped. Heat then also shifts their frequencies, which is left out, and can change the value by a third or more.", "Its harmonic spectrum, by frozen waves, leaves it unsettled whether any mode is imaginary. The lowest came out at 12i cm⁻¹ at the zone-boundary point q = (1, 0, 0) ≡ (0, 1, 0).", "The remaining notes are on the crystal's structure and ground state.", "The crystal lies 6 meV per atom above another structure of this formula, one built by analogy with a form of KSmW₂O₈, in space group C2/m.", "The magnetic order is undecided, since the lowest states are too close to rank with confidence."]}, "run_times": {"this_property": ["Drawing of randomly displaced supercells: 2 s on 4 vCPUs (AMD EPYC).", "r²SCAN single point, 74 runs (spin-polarised): from 13 s (72 atoms, 4 k-points) to 89 s (120 atoms, 2×2×2 k-mesh) on 16 vCPUs (AMD EPYC), summing to 50 min.", "PBEsol+U single point (24 atoms, 32 k-points, spin-polarised): 28 s on 4 vCPUs (AMD EPYC).", "PBEsol+U relaxation, 2 runs (24 atoms, spin-polarised): 25 s (128 k-points, 2 steps) and 30 s (32 k-points, 13 steps) on 16 vCPUs (AMD EPYC).", "PBEsol+U single point with band energies, 3 runs (24 atoms, 128 k-points, spin-polarised): from 25 s (bands at 49 k-points) to 41 s (bands at 78 k-points) on 16 vCPUs (AMD EPYC), summing to 1.7 min.", "PBEsol+U DFPT permittivity and Born charges with their ground state (24 atoms, 32 k-points, further k-points of its own for the field's response, spin-polarised): 73 s on 16 vCPUs (AMD EPYC).", "phono3py and FourPhonon, phonon Boltzmann transport with three-phonon scattering and randomly sampled four-phonon processes, after a fit of force constants to given forces (24 atoms, 250 three-phonon q-points): 10 min on 16 vCPUs (AMD EPYC).", "Together these used 17 vCPU-hours."]}}